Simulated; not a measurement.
{"formula": "SnS", "space_group": "Pnma", "property": "point defect", "of": {"defect": "Li on Sn's site"}, "method": {"name": "DD-RSH-CAM supercell at one k-point, with the atoms held where r²SCAN+rVV10 left them after a search in PBEsol, and corrected for its size", "program": "VASP 6.6.1, with our DFT code for the band gap and the permittivities, and pydefect 0.10.1 for the correction", "known_error": "Four deep acceptors' levels were 0.4 to 1.2 eV deeper than measured."}, "notes": ["Charges from +1 to −1 were calculated, in a supercell of 48 atoms whose images lie 9.7 Å apart. There, at one mean-value k-point, away from Γ, VASP relaxed seven defect structures with PBEsol, and then, with r²SCAN+rVV10, the best at each charge that the defect held. A relaxation stops, often at its first step in the second functional, once it is predicted to gain under 4 meV more in the first or 8 meV in the second, and that gain is counted. One that runs out of steps may have up to 50 meV left. The size correction (after Kumagai and Oba) uses a static permittivity of 23 to 33 by axis.", "Only the nearest neighbours are listed, so longer bonds may be left out.", "A shallow level's depth isn't the hybrid's own, since the model takes its mass and permittivity from the study in r²SCAN."], "caution": "Some of these results are doubtful; see the notes after them.", "values": {"host_band_gap_eV": 1.08, "stable_charges": [0, -1], "transition_levels": [{"charges": "0/-1", "above_valence_band_eV": 0.0, "below_conduction_band_eV": 1.08, "kind": "shallow acceptor"}]}, "structure": {"cell": {"a": 11.176, "b": 3.956, "c": 4.444}, "sites": [["Sn", "4c", 0.1186, 0.25, 0.1289], ["S", "4c", 0.3501, 0.25, 0.0154]], "relaxed_in": "r²SCAN+rVV10", "starting_structure": "a measured one from the Crystallography Open Database"}, "ground_state": {"method": "r²SCAN+rVV10", "program": "our DFT code", "energy_above_hull_meV_per_atom": 0, "magnetic_order": "none"}, "notes_on_the_results": {"notes": ["VASP then ran DD-RSH-CAM on two of the defect's structures and on the perfect cell, with the atoms held. Those are the states that were stable in r²SCAN or might become so, and the hybrid hasn't tested any other charge. The valence-band top is the perfect cell's highest level, moved by r²SCAN's step from its k-point to the true top, and the gap of 1.1 eV is DD-RSH-CAM's by our DFT code. These values leave out spin–orbit coupling, which narrows the ground state's gap by 0.02 eV. DD-RSH-CAM's share of exact exchange falls from 100% at short range to 8% at long range, which is the inverse of the crystal's electronic permittivity, and is half way between at 0.4 Å.", "As the Fermi level rises through the gap, the defect's charge goes from 0 to −1. (0/−1) is shallow: no deeper state of its hole was found, and a hydrogen-like model with a calculated band mass of 0.48 free-electron masses binds it by under 0.01 eV. No positive state was found to be stable in the gap.", "Counting from the valence-band top, the study from r²SCAN+rVV10's energies, in HSE06's gap of 1.2 eV, has (0/−1) shallow, under 0.01 eV from the valence-band top by a hydrogen-like model.", "At a charge of −1, it has 3 S at 2.42 to 2.47 Å, where Sn had 3 S at 2.64 Å, and lies 0.5 Å off the site.", "In DD-RSH-CAM some of the charge is in a band at a charge of 0, so that state is left out.", "These further numbers aren't settled. A state at a charge of 0 isn't counted, since some of the charge is in a band. If it is counted, then by DD-RSH-CAM's own states, at 0 and −1, (0/−1) lies 0.10 eV inside the valence band. The energy of so spread a hole depends on the cell. At its one k-point, the perfect crystal's highest filled level lies 0.37 eV below the valence-band top, and the hole gains up to 0.14 eV by exchange with itself.", "The remaining notes are on the crystal's structure and ground state.", "At its size, the gap in r²SCAN+rVV10 is typically 20 to 40% too narrow, by our tests, and can be under half the real one."]}, "run_times": {"this_property": ["Our DFT code, r²SCAN DFPT permittivity and Born charges with their ground state (8 atoms, 120 k-points, 360-point k-mesh for the density and further k-points of its own for the field's response): 61 s on 16 vCPUs (AMD EPYC).", "Our DFT code, RPA@r²SCAN dielectric matrix at one q-point with its ground state (8 atoms, 4 k-points, 820 empty bands, 150 eV screening cutoff): 17 s on 16 vCPUs (AMD EPYC).", "Our DFT code, DD-RSH-CAM single point (8 atoms, 72 k-points): 44 s on 16 vCPUs (AMD EPYC).", "Our DFT code, DD-RSH-CAM's screened stand-in single point with band energies (8 atoms, 72 k-points, bands at 8 k-points): 2.0 min on 16 vCPUs (AMD EPYC).", "Our DFT code, r²SCAN single point, 2 runs (8 atoms): 4 s (50 k-points) and 9 s (210 k-points) on 4 vCPUs (Intel Xeon 6975P-C).", "Our DFT code, r²SCAN single point with band energies, 5 runs (8 atoms): from 5 s (50 k-points, bands at 6 k-points) to 11 s (50 k-points, bands at 35 k-points) on 4 vCPUs, summing to 38 s.", "Our DFT code, HSE06 single point with band energies (8 atoms, 72 k-points, bands at 8 k-points): 2.0 min on 16 vCPUs (AMD EPYC).", "Our DFT code, r²SCAN DFPT Γ-point phonons, permittivity and Born charges with their ground state (8 atoms, 120 k-points, 360-point k-mesh for the density and further k-points of its own for the field's response): 6.5 min on 4 vCPUs (Intel Xeon Platinum 8488C).", "pydefect, finite-size charge corrections, 7 runs: 2 to 3 s each on 4 vCPUs (AMD EPYC), summing to 16 s.", "Its runs, timed or not, include those on the perfect crystal, and the semilocal search for the defect's structures."]}}